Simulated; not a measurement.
{"formula": "SrRh2Al3", "space_group": "Cmcm", "property": "electric field gradients and quadrupole couplings", "method": {"name": "r²SCAN", "program": "dft", "known_error": "In our tests on 74 crystals, 83 quadrupole couplings of various elements lay typically 10% from the measured ones, and within 25% four times in five, though small ones can be far off."}, "notes": ["The gradients are for atoms at rest. Vzz is the tensor's principal value of largest size. A coupling is the size of eQVzz/h, for the isotope's tabulated quadrupole moment Q (Stone, IAEA, INDC(NDS)-0833, 2021). A site's number counts its element's sites in the structure's order."], "caution": "Some of these results are doubtful; see the notes after them.", "values": {"sites": {"Sr": {"Vzz_1e21_V_per_m2": -5.28, "asymmetry": 0.82, "isotope": "87Sr", "quadrupole_coupling_size_MHz": 38.9, "highest_NQR_line_MHz": 6.12}, "Rh": {"Vzz_1e21_V_per_m2": -11.4, "asymmetry": 0.12}, "Al1": {"Vzz_1e21_V_per_m2": -3.53, "asymmetry": 0.69, "Vzz_axis": "along a", "isotope": "27Al", "quadrupole_coupling_size_MHz": 12.5, "highest_NQR_line_MHz": 3.48}, "Al2": {"Vzz_1e21_V_per_m2": -3.35, "asymmetry": 0.96, "Vzz_axis": "at 36° to its shortest bond (to Rh)", "isotope": "27Al", "quadrupole_coupling_size_MHz": 11.9, "highest_NQR_line_MHz": 3.16}}}, "structure": {"cell": {"a": 10.385, "b": 7.778, "c": 5.618}, "sites": [["Sr", "4c", 0, 0.1522, 0.25], ["Rh", "8e", 0.3041, 0, 0], ["Al", "4c", 0, 0.5624, 0.25], ["Al", "8g", 0.2013, 0.7771, 0.25]], "relaxed_in": "r²SCAN", "starting_structure": "a calculated one from the Alexandria database"}, "ground_state": {"method": "r²SCAN", "program": "dft", "energy_above_hull_meV_per_atom": 41, "magnetic_order": "none"}, "notes_on_the_results": {"notes": ["By Löwdin's projections, Al1's p orbital along the axis of Vzz holds 0.79 electrons, and the two across it 0.69 each on average; Al2's p orbital along the axis of Vzz holds 0.78 electrons, and the two across it 0.69 each on average. These counts move charge from anions to cations, so they compare only between sites with like neighbours, and to about 0.03 electron. In our tests an imbalance of under 0.2 electron followed the gradient poorly.", "At Sr and Rh, a coarser mesh of k-points may change the gradient by up to a quarter, or by 0.04 × 10²¹ V/m² where it is small.", "Where the asymmetry is near 1, Vzz's sign and axis say little."]}, "run_times": {"this_property": ["r²SCAN single point with electric field gradients, 2 runs (12 atoms): 4 s (420 k-points) and 6 s (768 k-points) on 16 vCPUs (AMD EPYC).", "r²SCAN single point (12 atoms, 420 k-points): 10 s on 16 vCPUs (AMD EPYC).", "Together these used 5.3 vCPU-minutes."]}}